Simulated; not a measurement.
{"formula": "ZrCo6Ge6", "space_group": "P6/mmm", "property": "Raman spectrum", "method": {"name": "harmonic modes at Γ, from force constants by perturbation theory in r²SCAN", "program": "The DFT code, with our own scripts for the modes and their symmetries", "known_error": "In our tests on 8 metals, half of 23 measured Raman lines were met within 2.1%, but three were 13 to 15% off; none of those crystals had an imaginary mode at Γ."}, "notes": ["Only a few kinds of bond are examined in naming a mode's motion, so it may also stretch others.", "The lines' areas aren't calculated.", "The k-points can move a metal's low modes far: in our tests a denser mesh raised one by half in one metal, and made a large imaginary one real in another.", "The remaining notes are on the crystal's structure and ground state.", "r²SCAN puts the magnetic metals Cr, Fe and Co too low in energy beside many of their compounds, so one that has been made can seem unstable, most of all where that element is among its competing phases."], "caution": "Some of these results are doubtful; see the notes after them.", "values": {"lines_allowed_by_symmetry": 8, "strongest_line_cm-1": null, "strongest_line_percent_of_area": null, "strongest_line_efficiency_1e-9_per_cm_per_sr": null, "total_efficiency_1e-9_per_cm_per_sr": null, "lines": [{"frequency_cm-1": 113, "symmetry": "E2g", "kinetic_energy_and_motion": "Ge 51%, Co 49%; stretches Ge–Ge"}, {"frequency_cm-1": 115, "symmetry": "E1g", "kinetic_energy_and_motion": "Ge 67%, Co 33%"}, {"frequency_cm-1": 141, "symmetry": "E1g", "kinetic_energy_and_motion": "Co 67%, Ge 33%; stretches Co–Ge"}, {"frequency_cm-1": 194, "symmetry": "E2g", "kinetic_energy_and_motion": "Ge 99%; stretches Ge–Ge"}, {"frequency_cm-1": 233, "symmetry": "A1g", "kinetic_energy_and_motion": "Co 96%; stretches Co–Ge"}, {"frequency_cm-1": 240, "symmetry": "E2g", "kinetic_energy_and_motion": "Ge 50%, Co 50%; stretches Co–Ge"}, {"frequency_cm-1": 275, "symmetry": "E1g", "kinetic_energy_and_motion": "Co 100%"}, {"frequency_cm-1": 303, "symmetry": "A1g", "kinetic_energy_and_motion": "Ge 96%; stretches Ge–Ge"}], "optical_modes_by_where_symmetry_allows_them": {"Raman": "2A1g + 3E1g + 3E2g", "infrared": "4A2u + 5E1u", "neither Raman nor infrared": "3B1g + B1u + B2g + B2u + E2u"}}, "structure": {"cell": {"a": 5.021, "c": 7.684}, "sites": [["Zr", "1a", 0, 0, 0], ["Co", "6i", 0.5, 0, 0.2504], ["Ge", "2c", "1/3", "2/3", 0], ["Ge", "2d", "1/3", "2/3", 0.5], ["Ge", "2e", 0, 0, 0.3404]], "relaxed_in": "r²SCAN", "starting_structure": "a measured one from the Crystallography Open Database"}, "ground_state": {"method": "r²SCAN", "program": "dft", "energy_above_hull_meV_per_atom": 60, "magnetic_order": "none"}, "notes_on_the_results": {"notes": ["In r²SCAN the crystal has no gap, so any laser would be in resonance.", "An imaginary frequency means that in r²SCAN the crystal would distort along that vibration. Moving the atoms along the vibration at 61i cm⁻¹ would lower the space group to P-31m.", "An imaginary mode, B2g at 61i cm⁻¹, isn't Raman-active, and so isn't among the lines.", "Its harmonic spectrum, by frozen waves, has a mode of 63i cm⁻¹ at A, so the crystal may distort at 0 K, and all of this is for the undistorted structure."]}, "run_times": {"this_property": ["r²SCAN DFPT Γ-point phonons with their ground state (13 atoms, 700 k-points): 61 min on 16 vCPUs (Intel Xeon)."]}}